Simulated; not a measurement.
{"material": "rutile TiO₂ with 1 Mg for Ti and 1 O vacancy in 8 formula units, in the lowest arrangement found, as a (101) film clamped to the lattice of MoO₂", "wanted": "its permittivity, soft modes and gap, as a capacitor's dielectric", "series": ["rutile TiO₂ with 1 Mg for Ti and 1 O vacancy in 8 formula units, in the lowest arrangement found, as a (hkl) film clamped to the lattice of MoO₂: the film's plane changes", "rutile TiO₂ with 1 Mg for Ti and 1 O vacancy in 8 formula units, in the lowest arrangement found, as a (101) film clamped to the lattice of an electrode: the electrode changes"], "method": "Plane-wave PAW DFT in VASP 6.6.1 (a patched build, r10), at 0 K and without spin, in a neutral periodic cell, Ti₇MgO₁₅. It has a cutoff of 600 eV, mostly the GW potentials, a correction for Pulay stress, and 16 k-points, moved a quarter of a step off Γ. The learned potential PET-MAD relaxed all 5 distinct arrangements of the added and missing atoms, and the film keeps the stress-free cell's. It then searched for distortions from 33 shaken starts, and PBEsol relaxed its lowest 3 minima and went on from the lowest. The arrangements had two searches, of which the second and longer favoured symmetric ones, and replaced the first only if PBEsol put it 3 meV per formula unit lower. Each functional relaxed the atoms and the lattice itself, and went on downhill wherever a vibration at Γ was unstable, alone or with a strain, whose stiffness was taken from the learned potential. So only distortions with this cell's period were tried. The film is a bulk cell with no surfaces, which can stretch and shear out of its plane. Its strain is counted from the stress-free cell's lattice in the same functional, with the shear that its dopants' order gives it, and is positive in tension. The electrode gives only its lattice, which is relaxed in that functional without spin, in a cell that lets its Mo atoms pair. The misfit is between the two crystals' lattices, each averaged to its ideal phase's symmetry. Force constants are by central differences: along all 66 directions in PBEsol, and along the soft and polar ones (12 in r²SCAN+rVV10 and 17 in the LDA) in the others, with PBEsol's between the rest. Optical permittivities and Born charges are by perturbation theory, which VASP doesn't have for meta-GGAs. So each permittivity that is labelled r²SCAN+rVV10 has that functional's structure and forces, but PBEsol's optical part and Born charges on that structure. For fields of 1 MV/cm, the atoms are relaxed at fixed strain under the field's forces on their zero-field Born charges, with the symmetry that the field leaves. Gaps are on a finer mesh through Γ. A hybrid's is for the r²SCAN+rVV10 structure, as PBEsol's gap there plus the hybrid's change from it on a coarse mesh. The dielectric-dependent hybrid is PBE0 with its share of exact exchange set to 1 over PBEsol's mean optical permittivity there.", "definitions": "Permittivities are relative and at fixed strain, for one domain with classical ions at 0 K, and have no part from moving walls, hopping defects or carriers. a, b and c are the conventional axes of the ideal rutile structure, as this cell deforms them. Where it shears them, values along a, b and c are along the three perpendicular directions that lie nearest to them. A mean is a third of the trace. A numerical range is for every force constant being 0.1 eV/Å² stiffer or softer, and a permittivity is given as over a value where a direction that carries a dipole is too flat to resolve. The permittivity between two fields is the change in electric displacement over the change in field, each applied to the relaxed cell. An axis's soft mode is the lowest transverse vibration that gives at least a tenth of the ions' permittivity along it, or else the one that gives most. Where several give about a tenth, a slight change in the forces can change which that is. Even with no strain, a film's plane can split equal vibrations, and so their share. A negative frequency is an imaginary one. A polar distortion is one that allows a polarisation which the ions on their ideal sites wouldn't, and may be only a dopant's off-centring. Shifts are from the nearest ideal sites, less the anions' mean shift. Their polarisation has no part from the electrons, and includes that of the atoms that move around a dopant or vacancy, which isn't ferroelectricity. Space groups hold within 0.012 Å, and coordinations are Hoppe's effective ones. A cell's framework is the bonds of the cations on Ti's sites, up to 1.3 times each one's mean length. The cell counts as its phase while it keeps most of the ideal framework's bonds, gains few others, and keeps roughly its shape, so it may be tilted, distorted, or rebuilt around a dopant.", "known_errors": ["Against measurements, where the first method is judged by marks that were set beforehand. In these checks alone, a cell with any polar distortion counts as having a 1/ε of 0, since none of the measured crystals is ferroelectric.", "1/ε of rutile, anatase, SnO₂ and GeO₂ at room temperature, in r²SCAN+rVV10, PBEsol and the LDA: 7 values are off by a mean 27%, 31% and 21%, or with signs −23%, −31% and −19% (mark 20%). That misses.", "1/ε of rutile, titanates and BaZrO₃ under 50 K, in r²SCAN+rVV10, PBEsol and the LDA: 6 values are off by a mean 32%, 49% and 31%, or with signs −27%, −49% and −2.7% (mark 20%). That misses.", "1/ε between undoped oxides or their axes, in r²SCAN+rVV10, PBEsol and the LDA: 20 changes are off by 23%, 24% and 26% of their mean size (mark 50%); the sign is right in 20, 20 and 20 of 20 (mark 80%). That passes. Scored again afterwards, with each polar cell's own permittivity: 20 changes are off by 24%, 26% and 26% of their mean size; the sign is right in 20, 19 and 20 of 20.", "1/ε with doping or alloying, in rutile, perovskites and MgO, where Al in rutile has only a sign, in r²SCAN+rVV10, PBEsol and the LDA: 7 changes are off by 132%, 122% and 136% of their mean size (mark 50%); the sign is right in 8, 5 and 7 of 10 (mark 80%). That misses. Scored again afterwards, with each polar cell's own permittivity: 7 changes are off by 62%, 72% and 63% of their mean size; the sign is right in 8, 6 and 7 of 10.", "Anatase's soft mode under strain, with no measurement on strained rutile, in r²SCAN+rVV10, PBEsol and the LDA: 3 changes are off by 113%, 121% and 62% of their mean size (mark 50%); the sign is right in 3, 3 and 3 of 3 (mark 100%). That misses.", "SrTiO₃'s permittivity between ±1 MV/cm at room temperature, from a fit that is probably extrapolated, and which of two directions in rutile a field lowers more, in r²SCAN+rVV10, PBEsol and the LDA: 1 value is off by 39%, 54% and 17%, or with signs 39%, 54% and 17% (mark 30%); the sign is right in 1, 1 and 1 of 1 (mark 100%). That misses.", "Undoped oxides' soft modes at room temperature, in r²SCAN+rVV10, PBEsol and the LDA: 11 values are off by a mean 17%, 27% and 15%, or with signs −14%, −27% and −9% (mark 15%). That misses.", "Lattice constants from rutile to RuO₂, IrO₂ and SnO₂, in r²SCAN+rVV10, PBEsol and the LDA: 6 changes are off by 10%, 17% and 16% of their mean size (mark 20%); the sign is right in 6, 6 and 6 of 6 (mark 100%). That passes.", "Undoped oxides' lattice constants at room temperature, in r²SCAN+rVV10, PBEsol and the LDA: 12 values are off by a mean 0.2%, 0.3% and 1.2%, or with signs −0.2%, −0.3% and −1.2% (mark 0.5%). That passes.", "Undoped oxides' optical permittivity, which for the first method is PBEsol's on its structure, in r²SCAN+rVV10, PBEsol and the LDA: 7 values are off by a mean 15%, 16% and 15%, or with signs 15%, 16% and 15% (mark 10%). That misses.", "Undoped oxides' gaps, mostly optical ones, in HSE06, the dielectric-dependent hybrid, r²SCAN+rVV10, PBEsol and the LDA: 18 values are off by a mean 8%, 6%, 29%, 42% and 40%, or with signs −2.6%, 3.0%, −29%, −42% and −40% (mark 10%); 11 changes are off by 38%, 20%, 38%, 48% and 43% of their mean size (mark 50%); the sign is right in 10, 11, 10, 9 and 10 of 11 (mark 80%). That passes.", "Undoped rutile TiO₂ is much too soft here. Its permittivity in r²SCAN+rVV10 is about 270 along a and 440 along c, against a measured 90 and 167 at room temperature, and 115 and 251 at 4 K (Samara and Peercy). So it probably turns polar too readily with strain or dopants. In PBEsol even the stress-free crystal distorts, by its vibration at (½, ½, ¼), which the real one doesn't.", "A ferroelectric cell's permittivity is that of one frozen domain. So a dopant or strain that makes it more polar can lower it here, and yet raise it at room temperature, by bringing the Curie point nearer. No such permittivity has a check against measurements.", "A finer k-mesh moved a soft mode's force constant by up to 0.1 eV/Å² in rutile, anatase and SrTiO₃, which is about 3% of a permittivity of 100, and 30% of one of 1,000. Equivalent axes can differ by as much. Four cases were repeated whole on finer meshes, which moved their gaps by under 1%.", "In the first 63 repeats in Quantum ESPRESSO, with other potentials, PBEsol's 1/ε differed by a median 3%. Soft crystals differed more: KTaO₃'s permittivity was about 330 here and 2,500 there, and BaO's 109 and 75.", "A doped cell is one arrangement, and not an average over them. So the arrangement, and the cell's shape, can decide the sign of a change, and of a trend with the share.", "The learned potential slightly favours polar forms. Of the first 135 cells that were searched again from another seed, two ended lower, by 1 and 4 meV per formula unit. "], "doubts": ["Some of these results are doubtful; see the notes after them."], "static_permittivity_normal_to_the_film": {"r²SCAN+rVV10": 78.5, "PBEsol": 106, "LDA": 102}, "static_permittivity_along_a_b_c": {"r²SCAN+rVV10": [83.3, 70.5, 127], "PBEsol": [95.6, 72.1, 180], "LDA": [82.3, 81.8, 152]}, "mean_static_permittivity": {"r²SCAN+rVV10": 93.7, "PBEsol": 116, "LDA": 105}, "principal_static_permittivities": {"r²SCAN+rVV10": [53.8, 75.6, 152], "PBEsol": [62.1, 78.8, 206], "LDA": [68.7, 82.3, 165]}, "optical_permittivity_along_a_b_c": {"PBEsol on the r²SCAN+rVV10 structure": [5.59, 5.7, 6.66], "PBEsol": [5.57, 5.66, 6.63], "LDA": [5.7, 5.9, 6.83]}, "normal to the film": {"static_permittivity's_numerical_range": {"r²SCAN+rVV10": [74.9, 82.7], "PBEsol": [98.1, 115], "LDA": [95.1, 110]}, "permittivity_between_fields_of_±1_MV_per_cm": {"r²SCAN+rVV10": 82.4, "PBEsol": 110, "LDA": 92.3}, "polarisation_gained_in_each_field_uC_per_cm2": {"r²SCAN+rVV10": [5.89, 8.52], "PBEsol": [7.17, 12.21], "LDA": [7.83, 8.33]}, "energy_stored_in_each_field_J_per_cm3": {"r²SCAN+rVV10": [2.8, 4.53], "PBEsol": [3.29, 6.39], "LDA": [3.71, 3.97]}}, "soft_mode_along_a_b_c_per_cm": {"r²SCAN+rVV10": [76, 86, 76], "PBEsol": [70, 90, 70], "LDA": [81, 85, 60]}, "its_share_of_the_ions'_permittivity": {"r²SCAN+rVV10": [0.28, 0.16, 0.14], "PBEsol": [0.42, 0.23, 0.38], "LDA": [0.3, 0.24, 0.13]}, "the_cell's_lowest_and_highest_optical_vibration_per_cm": {"PBEsol": [70, 858]}, "gap_eV": {"r²SCAN+rVV10": 2.65, "PBEsol": 2.29, "LDA": 2.23, "HSE06": 3.85, "dielectric-dependent hybrid": 3.81}, "dielectric-dependent_hybrid's_share_of_exact_exchange": 0.167, "space_group": {"r²SCAN+rVV10": "P1, whose arrangement is itself polar", "PBEsol": "P1, whose arrangement is itself polar", "LDA": "P1, whose arrangement is itself polar"}, "a_b_c_A": {"r²SCAN+rVV10": [4.62, 4.849, 2.951], "PBEsol": [4.627, 4.846, 2.944], "LDA": [4.578, 4.815, 2.92]}, "angles_deg": {"r²SCAN+rVV10": [89.4, 92.5, 88.1], "PBEsol": [89.4, 92.2, 88.0], "LDA": [89.5, 92.7, 88.1]}, "volume_per_formula_unit_A3": {"r²SCAN+rVV10": 33.0, "PBEsol": 32.96, "LDA": 32.12}, "mean_polar_shift_of_Ti_along_a_b_c_A": {"r²SCAN+rVV10": [0.007, -0.017, -0.076], "PBEsol": [0.012, -0.019, -0.084], "LDA": [0.017, -0.006, -0.095]}, "polarisation_of_the_ions'_shifts_by_formal_charges_uC_per_cm2": {"r²SCAN+rVV10": 12.1, "PBEsol": 13.5, "LDA": 15.3}, "as_a_film": {"normal_along_a_b_c": [0.55, -0.01, 0.84], "electrode's_a_c_A": {"r²SCAN+rVV10": [4.848, 2.781], "PBEsol": [4.846, 2.773], "LDA": [4.814, 2.758]}, "strain_of_a_c_that_sets_the_plane_percent": {"r²SCAN+rVV10": [5.43, -6.75], "PBEsol": [5.12, -6.73], "LDA": [5.46, -6.57]}, "mean_stress_in_the_plane_GPa": {"r²SCAN+rVV10": 8.8, "PBEsol": 7.6, "LDA": 9.4}, "energy_over_the_stress-free_cell_meV_per_formula_unit": {"r²SCAN+rVV10": 73.3, "PBEsol": 58.8, "LDA": 75.4}}, "what_explains_them_in_r²SCAN+rVV10": {"by_element": {"Mg": {"mean_bond_A": 2.016, "shortest_bond_A": 1.962, "coordination": 4.9, "largest_shift_A": 0.17, "mean_PBEsol_born_charge_along_a_b_c_e": [2.31, 2.33, 2.4]}, "Ti": {"mean_bond_A": 1.937, "shortest_bond_A": 1.718, "coordination": 5.1, "largest_shift_A": 0.44, "mean_PBEsol_born_charge_along_a_b_c_e": [5.03, 5.17, 6.3]}, "O": {"largest_shift_A": 0.19, "mean_PBEsol_born_charge_along_a_b_c_e": [-2.5, -2.57, -3.1]}}, "framework's_bonds": {"ideal": 45, "lost": 0, "new": 0}, "cations_on_the_sites_beside_each_anion_vacancy": ["Mg Ti Ti"], "valence_edge": {"over_the_mean_potential_at_the_oxygen_cores_eV": 122.49, "elements'_shares": {"O": 0.95, "Ti": 0.05}}, "conduction_edge": {"over_the_mean_potential_at_the_oxygen_cores_eV": 125.14, "elements'_shares": {"Ti": 0.95, "O": 0.05}}}, "changes": {"from": "rutile TiO₂ with 1 Mg for Ti and 1 O vacancy in 8 formula units, in the lowest arrangement found, stress-free", "1000 over the mean static permittivity": {"r²SCAN+rVV10": -2.0, "PBEsol": -1.0, "LDA": -4.7, "methods_agree_on_the_sign": "yes"}, "the gap, in eV": {"r²SCAN+rVV10": 0.07, "PBEsol": 0.08, "LDA": 0.04, "HSE06": 0.07, "dielectric-dependent hybrid": 0.16, "methods_agree_on_the_sign": "yes"}}, "r²SCAN+rVV10_structure": {"cell_A": [[4.678, 4.943, 0.165], [4.554, -4.754, 0.161], [-4.154, -0.161, -6.047]], "fractional_positions": {"Mg": "0.3478 0.8619 0.7266", "Ti": "0.1205 0.6374 0.2661; 0.9034 0.3927 0.7803; 0.2219 0.2610 0.5009; 0.6180 0.1465 0.2934; 0.0652 0.9950 0.9980; 0.7209 0.7547 0.4941; 0.5088 0.4836 0.9859", "O": "0.3724 0.1870 0.7539; 0.3774 0.5593 0.7407; 0.0319 0.7283 0.4731; 0.4396 0.7456 0.4812; 0.1241 0.3073 0.2375; 0.1144 0.9301 0.2431; 0.1921 0.5014 0.9914; 0.8791 0.0670 0.7559; 0.8798 0.6889 0.7596; 0.5546 0.2469 0.5110; 0.9391 0.2580 0.5002; 0.6177 0.4279 0.2504; 0.3362 0.0001 0.0116; 0.6348 0.8278 0.2465; 0.8053 0.4914 0.9985"}}, "notes_on_the_results": {"doubts": ["The dopants have one of several orientations to the film, the same at every strain. In the stress-free cell, PBEsol's permittivity is 113 normal to this plane, and 113 to 133 over the planes that are equivalent without dopants or distortions.", "Since the film keeps the shear of its dopants' order, lengths in its plane differ by up to 1.1% in r²SCAN+rVV10 from those of an unsheared film on that electrode, whose permittivity could differ by tens of percent.", "In r²SCAN+rVV10, PBEsol and the LDA the cell is polar, so its permittivity may be a frozen ferroelectric's, and far from that at room temperature."]}, "run_times": ["a search with the learned potential PET-MAD, 3 runs (12 to 23 atoms): 35 to 123 s each on 16 vCPUs (AMD EPYC, Intel Xeon).", "a search with the learned potential PET-MAD (23 atoms): 130 s on 32 vCPUs (AMD EPYC).", "PBEsol relaxation in VASP, 9 runs (12 to 23 atoms): 149 to 450 s each on 16 vCPUs (AMD EPYC, Intel Xeon).", "PBEsol forces on displaced atoms in VASP, 16 runs (23 atoms): 739 to 1,424 s each on 16 vCPUs (AMD EPYC, Intel Xeon).", "r²SCAN+rVV10 relaxation in VASP, 3 runs (12 to 23 atoms): 631 to 1,300 s each on 16 vCPUs (AMD EPYC, Intel Xeon).", "PBEsol permittivity and Born charges by perturbation theory in VASP, 3 runs (23 atoms): 631 to 829 s each on 16 vCPUs (AMD EPYC, Intel Xeon).", "r²SCAN+rVV10 forces on displaced atoms in VASP, 11 runs (23 atoms): 459 to 1,053 s each on 16 vCPUs (AMD EPYC, Intel Xeon).", "r²SCAN+rVV10 relaxation under constant forces in VASP, 3 runs (23 atoms): 1,090 to 1,308 s each on 16 vCPUs (AMD EPYC, Intel Xeon).", "r²SCAN+rVV10 levels on a fine mesh in VASP (23 atoms): 573 s on 16 vCPUs (AMD EPYC).", "PBEsol relaxation under constant forces in VASP, 2 runs (23 atoms): 423 to 674 s each on 16 vCPUs (AMD EPYC).", "PBEsol levels on a fine mesh in VASP, 3 runs (23 atoms): 225 to 324 s each on 16 vCPUs (AMD EPYC).", "LDA relaxation in VASP, 3 runs (12 to 23 atoms): 375 to 546 s each on 16 vCPUs (AMD EPYC).", "LDA forces on displaced atoms in VASP, 5 runs (23 atoms): 150 to 830 s each on 16 vCPUs (AMD EPYC, Intel Xeon).", "LDA permittivity and Born charges by perturbation theory in VASP (23 atoms): 755 s on 16 vCPUs (AMD EPYC).", "LDA relaxation under constant forces in VASP, 2 runs (23 atoms): 406 to 510 s each on 16 vCPUs (AMD EPYC).", "LDA levels on a fine mesh in VASP (23 atoms): 198 s on 16 vCPUs (AMD EPYC).", "HSE06 single point in VASP, 2 runs (23 atoms): 557 to 576 s each on 32 vCPUs (AMD EPYC).", "dielectric-dependent hybrid single point in VASP (23 atoms): 556 s on 32 vCPUs (AMD EPYC)."]}